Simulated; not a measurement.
{"molecule": "Ir(OH)2", "what": "How dihydroxoiridium ionises, takes up an electron and breaks into ions, in the gas", "formula": "H2IrO2", "ligands": {"OH": "hydroxo"}, "about": "Each species is calculated as one molecule in vacuum, in its lowest form found. Molecules are chosen to fill series, and some have never been made.", "series": ["The ions of M(OH)2, in the gas", "The ions of Ir(OH)X, in the gas", "The ions of IrX2, in the gas", "The ions of IrOₙ(OH)2, in the gas", "The ions of IrF₂₋ₙ(OH)ₙ, in the gas", "The ions of IrCl₂₋ₙ(OH)ₙ, in the gas", "The ions of Ir(OH)ₙ, in the gas", "Ions by the loss of OH from M(OH)2, in the gas", "Ions by the loss of OH from Ir(OH)X, in the gas", "Ions by the loss of X from Ir(OH)X, in the gas", "Ions by the loss of X from IrX2, in the gas", "Ions by the loss of OH from IrOₙ(OH)2, in the gas", "Ions by the loss of OH from Ir(OH)ₙ, in the gas"], "method": {"program": "PySCF 2.15.1, with density fitting. Our own code converges most of its orbitals, by direct minimisation, moves the atoms, and does some of its sums in a faster order.", "structures": "Relaxed in ωB97X-D3(BJ) and def2-TZVP (def2-SVP on C and H past 12 atoms), with core potentials beyond Kr, and with diffuse s and p functions for an anion. Differences of its forces gave the harmonic vibrations. Hirshfeld's charges and spins rest on spherical, spin-restricted Hartree–Fock atoms in their ground configurations, with fractional fillings.", "search": "A neutral's shapes, conformers and spins were searched with the learned potential OrbMol-v2, and then with DFT. Each ion was relaxed in its likely spins, first in def2-SVP, from the neutral's structure, from forms that the potential proposed and, with up to 8 atoms, from stretched and bent ones. It's the lowest form that any start reached, even if its bonds changed. Other isomers weren't searched for, and may lie lower.", "energies": "Differences of single points on those structures, with all electrons and scalar relativity (X2C), in x2c-TZVPPall with diffuse s, p and d functions (on H, x2c-TZVPall with a diffuse s). Each electronic state is the lowest found in ωB97X-D3(BJ), and the other methods start from it. Open shells are unrestricted, and so is a singlet where that was found to lower it. The main method is ωB97M-V, whose VV10 term is added after convergence, and B2GP-PLYP is a double hybrid. Each species has the spin that is lowest in ωB97M-V, unless all three other functionals put another lower. PBE0, and r²SCAN more so, tend to spread a hole or an extra electron too widely, which makes such ions too stable. An anion counts only if it holds its electron, in ωB97M-V and at its own structure, since the energy of one that doesn't depends on the basis.", "CCSD(T)": "On BHandHLYP's determinant of the same state, in x2c-QZVPPall with diffuse s to f functions (on H, x2c-TZVPPall with diffuse s and p). The empty orbitals are cut to the natural ones with fillings over about 10⁻⁴, and MP2 adds the rest. The valence is correlated, with the outer core of groups 1 to 12 and the filled d shell of groups 13 and 14. It isn't extrapolated to a complete basis.", "shared_terms": "Every method's value includes the same spin–orbit shift, from two-component X2C with Boettger's screening, in a split-valence basis, with 30% exact and 70% non-collinear Slater exchange, whose spin part is scaled where a transition metal's spin would otherwise change. In tests that scaling itself lowered a state by up to 0.14 eV (2% of an ionisation energy), and which states had it isn't recorded. The shift can also miss much of a degenerate level's lowering, which matters most in small radicals of heavy metals. Adiabatic values and thresholds are for 0 K, with the same unscaled zero-point energies. Vertical ones have none. An affinity is positive where the anion lies below the neutral.", "neutrals_whose_search_was_refined_in_PBE0-D3(BJ)_in_dft": ["OH"]}, "checks_against_measurements": ["On 24 measured vertical ionisation energies of transition metals' compounds (d⁰ and d¹⁰ halides and oxides, metallocenes and two carbonyls), ωB97M-V is off by a mean of 0.22 eV (2.3%), which passes the limit of 5% that was set beforehand, as do its trends. It had no case like this one, so this counts as unchecked.", "On 23 measured adiabatic ionisation energies of transition metals' compounds (small oxides, carbonyls, Cp compounds and three monofluorides), ωB97M-V is off by a mean of 0.22 eV (2.9%), which passes the limit of 5% that was set beforehand, as do its trends. It had no case like this one, so this counts as unchecked.", "On 36 measured adiabatic electron affinities of transition metals' compounds (mostly oxides and carbonyls, with only two halides), ωB97M-V is off by a mean of 0.20 eV (9.8%), which passes the limit of 12% that was set beforehand, as do its trends. It had no case like this one, so this counts as unchecked.", "On 14 measured vertical detachment energies (two thirds of them of metal halides' closed-shell anions), ωB97M-V is off by a mean of 0.13 eV (2.7%), but that is too few to judge. It gave no value for 1 more. Its mean signed error is -2.0%, and its largest is 0.22 eV. Its differences between related molecules are 17% off, and 5 of the 5 that are clearly not zero have the right sign. The other methods' mean errors are PBE0-D3(BJ) 11.1% on 14, r²SCAN-D4 15.0% on 14, B2GP-PLYP-D3(BJ) 5.4% on 14, CCSD(T) 1.2% on 14.", "On 16 measured thresholds of dissociative ionisation (of halomethanes, three hydrides and three carbonyls), ωB97M-V is off by a mean of 0.25 eV (2.1%), which passes the limit of 3% that was set beforehand, as do its trends. It had no case like this one, so this counts as unchecked.", "Vertical affinities and the other thresholds have no check of their own."], "check_of_the_search": "120 of these molecules, of up to 25 atoms, were drawn at random and calculated again from other starts, with twice the search. Of 63 main-group ones, 59 kept their ionisation energies and adiabatic affinity within 0.05 eV (about 0.5% of an ionisation energy), and in 1 a value changed by over 0.2 eV or only one search found the ion. Of 57 with a transition metal, 54 kept their ionisation energies and adiabatic affinity within 0.05 eV (about 0.5% of an ionisation energy), and in none a value changed by over 0.2 eV or only one search found the ion.", "check_in_a_second_code": "Psi4 1.11 repeated ωB97M-V's single points for 56 small molecules drawn at random, from its own first guess and with no search for the electronic state. Of 99 adiabatic ionisation energies and affinities, 88 agree within 0.02 eV (about 0.2% of an ionisation energy, or 1% of an affinity), and 9 differ by over 0.1 eV. In 8 of those Psi4's total energies are the higher, as they would be if it stopped in a higher state. The median difference is 0.3 meV. ", "doubts": ["Some of these results are doubtful; see the notes after them."], "ionisation": {"vertical_ionisation_energy": {"eV": {"ωB97M-V": 9.07, "PBE0-D3(BJ)": 9.01, "r²SCAN-D4": 9.03, "B2GP-PLYP-D3(BJ)": 9.03, "CCSD(T)": 9.07}, "agreement": "They agree on its sign, and span 0.06 eV (1% of ωB97M-V's).", "of_which_eV": {"spin–orbit": -0.07}}, "adiabatic_ionisation_energy": {"eV": {"ωB97M-V": 8.63, "PBE0-D3(BJ)": 8.61, "r²SCAN-D4": 8.57, "B2GP-PLYP-D3(BJ)": 8.34, "CCSD(T)": 8.46}, "agreement": "They agree on its sign, and span 0.29 eV (3% of ωB97M-V's).", "of_which_eV": {"zero-point": 0.0, "spin–orbit": -0.07}}, "the_ion's_relaxation_from_the_neutral's_structure_in_ωB97M-V_eV": -0.44, "the_orbital_that_is_emptied_in_ωB97M-V": {"percent_on": {"Ir 5d": 54, "Ir 6s": 41}, "rms_radius_Å": 1.4, "without_that_electron_it_is_a": "triplet"}}, "attachment": {"vertical_electron_affinity": {"eV": {"ωB97M-V": 1.5, "PBE0-D3(BJ)": 1.52, "r²SCAN-D4": 1.39, "B2GP-PLYP-D3(BJ)": 1.67, "CCSD(T)": 1.61}, "agreement": "They agree on its sign, and span 0.28 eV (19% of ωB97M-V's).", "of_which_eV": {"spin–orbit": -0.25}}, "adiabatic_electron_affinity": {"eV": {"ωB97M-V": 1.88, "PBE0-D3(BJ)": 1.84, "r²SCAN-D4": 1.74, "B2GP-PLYP-D3(BJ)": 1.99, "CCSD(T)": 2.0}, "agreement": "They agree on its sign, and span 0.26 eV (14% of ωB97M-V's).", "of_which_eV": {"zero-point": 0.04, "spin–orbit": -0.28}}, "anion's_vertical_detachment_energy": {"eV": {"ωB97M-V": 2.04, "PBE0-D3(BJ)": 2.05, "r²SCAN-D4": 1.97, "B2GP-PLYP-D3(BJ)": 2.17, "CCSD(T)": 2.21}, "agreement": "They agree on its sign, and span 0.24 eV (12% of ωB97M-V's).", "of_which_eV": {"spin–orbit": -0.23}}, "the_ion's_relaxation_from_the_neutral's_structure_in_ωB97M-V_eV": -0.37, "the_extra_electron's_orbital_in_the_relaxed_anion_in_ωB97M-V": {"percent_on": {"Ir 5d": 99}, "rms_radius_Å": 1.1, "without_that_electron_it_is_a": "quartet"}}, "breaking": {"a_threshold_is": "The least energy that an electron has to bring, for two parts at rest in their lowest forms. An ion can appear later than that, since no barrier or rate of breaking is calculated, and attachment happens only at the molecule's resonances, which aren't calculated either. A negative threshold means that the step gives out energy. To break a bond into neutrals or an ion pair, an electron usually has to excite the molecule first, which can take several eV more than the energy given. Only the breaks that are listed were calculated, and another, such as one within a ligand or the loss of H2 or HX, may need less.", "breaks": [{"parts": [{"species": "Ir(OH)", "name": "hydroxoiridium", "spins": {"Ir(OH)": "triplet", "Ir(OH)⁺": "quartet", "Ir(OH)⁻": "quartet"}, "in_ωB97M-V_eV": {"adiabatic ionisation energy": 8.7, "adiabatic electron affinity": 1.16}}, {"species": "OH", "name": "hydroxyl radical", "spins": {"OH": "doublet", "OH⁺": "triplet", "OH⁻": "singlet"}, "in_ωB97M-V_eV": {"adiabatic ionisation energy": 12.98, "adiabatic electron affinity": 1.7}}], "thresholds": [{"bond dissociation energy at 0 K": "Ir(OH)2 → Ir(OH) + OH", "eV": {"ωB97M-V": 3.91, "PBE0-D3(BJ)": 3.94, "r²SCAN-D4": 4.12, "B2GP-PLYP-D3(BJ)": 3.91, "CCSD(T)": 4.01}, "agreement": "They agree on its sign, and span 0.21 eV (5% of ωB97M-V's).", "of_which_eV": {"zero-point": -0.13, "spin–orbit": -0.11}}, {"dissociative ionisation": "e⁻ + Ir(OH)2 → Ir(OH)⁺ + OH + 2 e⁻", "eV": {"ωB97M-V": 12.62, "PBE0-D3(BJ)": 12.58, "r²SCAN-D4": 12.85, "B2GP-PLYP-D3(BJ)": 12.64, "CCSD(T)": 12.77}, "agreement": "They agree on its sign, and span 0.27 eV (2% of ωB97M-V's).", "of_which_eV": {"zero-point": -0.14, "spin–orbit": -0.03}, "dissociation_energy_of_Ir(OH)2⁺_into_these_in_ωB97M-V_eV": 3.99}, {"dissociative ionisation": "e⁻ + Ir(OH)2 → Ir(OH) + OH⁺ + 2 e⁻", "eV": {"ωB97M-V": 16.89, "PBE0-D3(BJ)": 16.89, "r²SCAN-D4": 17.12, "B2GP-PLYP-D3(BJ)": 16.84, "CCSD(T)": 16.94}, "agreement": "They agree on its sign, and span 0.28 eV (2% of ωB97M-V's).", "of_which_eV": {"zero-point": -0.17, "spin–orbit": -0.11}, "dissociation_energy_of_Ir(OH)2⁺_into_these_in_ωB97M-V_eV": 8.26}, {"dissociative attachment": "e⁻ + Ir(OH)2 → Ir(OH)⁻ + OH", "eV": {"ωB97M-V": 2.75, "PBE0-D3(BJ)": 2.7, "r²SCAN-D4": 2.81, "B2GP-PLYP-D3(BJ)": 2.67, "CCSD(T)": 2.63}, "agreement": "They agree on its sign, and span 0.18 eV (7% of ωB97M-V's).", "of_which_eV": {"zero-point": -0.16, "spin–orbit": 0.07}, "dissociation_energy_of_Ir(OH)2⁻_into_these_in_ωB97M-V_eV": 4.63}, {"dissociative attachment": "e⁻ + Ir(OH)2 → Ir(OH) + OH⁻", "eV": {"ωB97M-V": 2.21, "PBE0-D3(BJ)": 2.36, "r²SCAN-D4": 2.51, "B2GP-PLYP-D3(BJ)": 2.17, "CCSD(T)": 2.23}, "agreement": "They agree on its sign, and span 0.34 eV (15% of ωB97M-V's).", "of_which_eV": {"zero-point": -0.13, "spin–orbit": -0.11}, "dissociation_energy_of_Ir(OH)2⁻_into_these_in_ωB97M-V_eV": 4.09}, {"ion pair": "e⁻ + Ir(OH)2 → Ir(OH)⁺ + OH⁻ + e⁻", "eV": {"ωB97M-V": 10.91, "PBE0-D3(BJ)": 11.0, "r²SCAN-D4": 11.23, "B2GP-PLYP-D3(BJ)": 10.9, "CCSD(T)": 11.0}, "agreement": "They agree on its sign, and span 0.33 eV (3% of ωB97M-V's).", "of_which_eV": {"zero-point": -0.14, "spin–orbit": -0.03}}]}], "notes": ["In ωB97M-V the lowest dissociative ionisation here is e⁻ + Ir(OH)2 → Ir(OH)⁺ + OH + 2 e⁻, at 12.62 eV. It's the lowest in the other methods too.", "In ωB97M-V the lowest dissociative attachment here is e⁻ + Ir(OH)2 → Ir(OH) + OH⁻, at 2.21 eV. It's the lowest in the other methods too."]}, "structures": [{"species": "Ir(OH)2", "spin": "doublet", "⟨S²⟩_in_ωB97M-V": 0.94, "spins_relaxed": ["doublet", "quartet"], "electronic_energies_of_other_low_spins_over_this_one_eV": {"quartet": {"ωB97M-V": 0.0, "PBE0-D3(BJ)": 0.04, "r²SCAN-D4": 0.08, "B2GP-PLYP-D3(BJ)": 0.01}}, "starts_relaxed": {"by the learned potential": 66, "by DFT": 11}, "in_ωB97X-D3(BJ)": {"parts": [{"part": "Ir", "count": 1, "Hirshfeld_charge_e": 0.17, "Hirshfeld_spin": 0.82}, {"part": "OH", "count": 2, "distances_Å": {"Ir–O": 1.827}, "Hirshfeld_charge_e": -0.09, "Hirshfeld_spin": 0.09}], "angles_degrees": {"O–Ir–O": [179]}, "zero_point_energy_eV": 0.703, "harmonic_wavenumbers_cm⁻¹": "38 210 614 630 638 715 764 3867 3868", "atoms_Å": "Ir 0.000 0.000 0.000; O 0.468 0.269 -1.746; H 0.759 -0.413 -2.359; O -0.490 -0.273 1.740; H -0.803 0.406 2.345"}}, {"species": "Ir(OH)2⁺", "spin": "singlet", "spins_relaxed": ["singlet", "triplet", "quintet"], "electronic_energies_of_other_low_spins_over_this_one_eV": {"triplet": {"ωB97M-V": 0.21, "PBE0-D3(BJ)": 0.18, "r²SCAN-D4": 0.28, "B2GP-PLYP-D3(BJ)": 0.41}, "quintet": {"ωB97M-V": 0.6, "PBE0-D3(BJ)": 0.43, "r²SCAN-D4": 0.52, "B2GP-PLYP-D3(BJ)": 0.81}}, "starts_relaxed": {"by the learned potential": 64, "by DFT": 12}, "in_ωB97X-D3(BJ)": {"parts": [{"part": "Ir", "count": 1, "Hirshfeld_charge_e": 0.58}, {"part": "OH", "count": 2, "distances_Å": {"Ir–O": 1.714}, "Hirshfeld_charge_e": 0.21}], "angles_degrees": {"O–Ir–O": [180]}, "zero_point_energy_eV": 0.706, "harmonic_wavenumbers_cm⁻¹": "31i 16i 366 382 706 715 849 964 3700 3708", "atoms_Å": "Ir 0.000 0.000 0.000; O 0.078 1.476 -0.868; H 0.113 2.316 -1.362; O -0.092 -1.474 0.870; H -0.159 -2.310 1.367"}}, {"species": "Ir(OH)2⁻", "spin": "triplet", "⟨S²⟩_in_ωB97M-V": 2.01, "spins_relaxed": ["singlet", "triplet"], "electronic_energies_of_other_low_spins_over_this_one_eV": {"singlet": {"ωB97M-V": 0.26, "PBE0-D3(BJ)": 0.24, "r²SCAN-D4": 0.23, "B2GP-PLYP-D3(BJ)": 0.28, "note": "This is a mixture of spins (⟨S²⟩ is 0.81 in ωB97M-V), so the pure singlet's gap may differ much. It's probably about twice as large."}}, "starts_relaxed": {"by the learned potential": 44, "by DFT": 9}, "in_ωB97X-D3(BJ)": {"parts": [{"part": "Ir", "count": 1, "Hirshfeld_charge_e": -0.34, "Hirshfeld_spin": 1.68}, {"part": "OH", "count": 2, "distances_Å": {"Ir–O": 1.937}, "Hirshfeld_charge_e": -0.33, "Hirshfeld_spin": 0.16}], "angles_degrees": {"O–Ir–O": [177]}, "zero_point_energy_eV": 0.667, "harmonic_wavenumbers_cm⁻¹": "146 149 229 584 592 688 697 3834 3836", "atoms_Å": "Ir 0.000 0.000 0.000; O 0.412 0.178 -1.885; H 1.339 -0.053 -2.011; O -0.482 -0.223 1.863; H -0.206 0.569 2.339"}}], "notes_on_the_results": {"doubts": ["The quartet of Ir(OH)2 lies too close to its doublet to be sure of its spin.", "In ωB97M-V, Ir(OH)2 is a mixture of spins (⟨S²⟩ is 0.94, against 0.75 for a pure doublet), and no energy is corrected for that.", "The doublet of Ir(OH)⁻ lies too close to its quartet to be sure of its spin.", "In the reference determinant of B2GP-PLYP-D3(BJ), Ir(OH)2⁺ at the neutral's structure is a mixture of spins (⟨S²⟩ is 2.16, against 2.00 for a pure triplet), which makes B2GP-PLYP-D3(BJ) less sure."]}, "run_times": ["search over shapes, conformers and spins, with the learned potential OrbMol-v2, 2 runs (3 to 5 atoms): 12 to 26 s each on 4 vCPUs (AMD EPYC, Intel Xeon).", "ωB97X-D3(BJ) relaxations of a neutral species, with its vibrations, and its single points in four functionals and with spin–orbit coupling, and its ions at that structure, its Hartree–Fock orbitals and its dipole in small fields, in PySCF, 3 runs (2 to 5 atoms): 21 to 1,060 s each on 4 vCPUs (AMD EPYC, Intel Xeon).", "CCSD(T) in a quadruple-zeta basis, in PySCF, 9 runs (3 to 5 atoms): 69 to 435 s each on 8 vCPUs (AMD EPYC, Intel Xeon).", "search over the ions' shapes, conformers and spins, with the learned potential OrbMol-v2, 2 runs (3 to 5 atoms): 17 to 41 s each on 4 vCPUs (AMD EPYC).", "ωB97X-D3(BJ) relaxations of a cation, with its vibrations, and its single points in four functionals and with spin–orbit coupling, in PySCF, 3 runs (2 to 5 atoms): 16 to 716 s each on 4 vCPUs (AMD EPYC, Intel Xeon).", "ωB97X-D3(BJ) relaxations of an anion, with its vibrations, and its single points in four functionals and with spin–orbit coupling, in PySCF, 3 runs (2 to 5 atoms): 16 to 760 s each on 4 vCPUs (AMD EPYC, Intel Xeon).", "CCSD(T) in a quadruple-zeta basis, in PySCF, 3 runs (2 atoms): 8 s each on 4 vCPUs (AMD EPYC)."]}